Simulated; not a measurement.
{"formula": "Na3ScU2N6", "space_group": "C2/m", "property": "effective masses", "method": {"name": "r²SCAN without spin–orbit coupling or phonons, as the bare bands' conductivity masses, averaged over each edge's carriers at 300 K", "program": "The DFT code and BoltzTraP2 26.3.1"}, "notes": ["A carrier's mass is the harmonic mean over directions.", "The distance to the next band is the least at one k-point, among the states within 0.1 eV of the edge.", "In reality an actinide's 5f bands are much changed by spin–orbit coupling and by correlation, which are left out, so the figures for any edge that is made of them are only a rough guide.", "Coordinates of k are in the reciprocal axes of the conventional cell.", "The remaining notes are on the crystal's structure and ground state.", "In our tests against measurement, r²SCAN bound U₂N₃ too strongly, by 0.12 to 0.15 eV per atom, though it had UN's formation energy right.", "The gap in r²SCAN is typically 20 to 30% too narrow, by our tests.", "With spin–orbit coupling a gap in r²SCAN is usually too narrow, so it needn't be nearer the real one than the gap without."], "caution": "Some of these results are doubtful; see the notes after them.", "values": {"electron_mass_mₑ": 7.3, "electron_masses_by_direction_mₑ": {"along c": 4.8, "normal to the bc plane": 8.9, "along b": 11}, "electron_density_of_states_mass_mₑ": 8.6, "effective_density_of_conduction_states_at_300_K_per_cm3": 6.4e+20, "conduction_bottom_at": "zone-boundary point k = (0, 0, 0.5)", "distance_to_the_next_conduction_band_eV": 0.34, "hole_mass_mₑ": 1.5, "hole_masses_by_direction_mₑ": {"along b": 1.1, "at 5° from a": 1.3, "at 5° from the normal to the ab plane": 2.7}, "hole_density_of_states_mass_mₑ": 3.5, "effective_density_of_valence_states_at_300_K_per_cm3": 1.6e+20, "valence_top_at": "zone-boundary point k = (0.5, 0.5, 0)", "distance_to_the_next_valence_band_eV": 0.28}, "structure": {"cell": {"a": 5.884, "b": 10.198, "c": 5.927, "beta": 109.3}, "sites": [["Na", "2a", 0, 0, 0], ["Na", "4g", 0, 0.3381, 0], ["Sc", "2d", 0, 0.5, 0.5], ["U", "4h", 0, 0.1668, 0.5], ["N", "4i", 0.2166, 0, 0.6869], ["N", "8j", 0.235, 0.3272, 0.6856]], "relaxed_in": "r²SCAN", "starting_structure": "a calculated one from the Alexandria database"}, "ground_state": {"method": "r²SCAN", "program": "dft", "energy_above_hull_meV_per_atom": 0, "magnetic_order": "none"}, "notes_on_the_results": {"notes": ["HSE06 puts the conduction bottom near k = (0, 0.4, 0.5), so the electrons' masses may differ from these.", "HSE06 puts the valence top near k = (0.19, 1, −0.36), so the holes' masses may differ from these.", "The gap of these bands, 1.39 eV, is well under HSE06's with spin–orbit coupling, 2.37, so their edges may be other states than the real ones, or have other shapes."], "on_the_method": {"known_error": "We have no test on bands as narrow as its electrons', whose masses depend strongly on the functional, and whose real carriers often hop as small polarons."}}, "run_times": {"this_property": ["r²SCAN single point with band energies, 2 runs (12 atoms, 4×4×4 k-mesh): 13 s (bands at 1 k-point) and 22 s (bands at 94 k-points) on 4 vCPUs (Intel Xeon).", "r²SCAN single point with band energies, 4 runs (12 atoms, 4×4×4 k-mesh): from 6 s (bands at 295 k-points) to 19 s (bands at 320 k-points) on 16 vCPUs, summing to 51 s.", "BoltzTraP2, band interpolation and Boltzmann transport (12 atoms, 5 bands, 608 irreducible k-points): 13 s on 4 vCPUs (Intel Xeon).", "Together these used 17 vCPU-minutes."]}}